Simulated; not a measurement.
{"formula": "Fe15Si", "space_group": "Pm-3m", "property": "optical response and colour of a metal", "method": {"name": "r²SCAN", "program": "dft", "known_error": "In our tests on 21 metals, its reflectance near 633 nm missed the measured one by 4 percentage points in the median, but by 19 to 28 in copper, TiN and AuAl₂, and in an earlier test by 38 in VN."}, "notes": ["The spectrum is that of independent particles, without local fields or spin–orbit coupling. The free electrons' damping isn't calculated, but taken as 0.1 eV. The transitions between bands are smeared by 0.1 eV, and their lifetimes, which would smooth peaks and dips, are left out.", "A reflectance is a flat surface's at normal incidence, and the colour is that of its mirror reflection in daylight. They and ε are means over polarisations. The film is free-standing and has that mean ε, and the sunlight is AM1.5G. The sphere is far smaller than the wavelength, and a value for a range is a mean over photon energy. The dip is the lowest clear local minimum from 390 to 750 nm, and its place is only rough.", "These are the figures of the magnetic order that is given, and can change much with that order. The plasma energy and colour can be far off if the moments are false.", "The lowest plasmon is taken as the first energy at which ε₁ rises through zero with an ε₂ under 2, or under 5 if that zero is sharp. The strongest peak of energy loss can lie far higher. Over 8 eV ε₁ often grazes zero, so the plasmon can be many eV wide, and another zero could have counted. Its energy hasn't been tested against measurement.", "The remaining notes are on the crystal's structure and ground state.", "r²SCAN can give a metal moments that are too large, or that the real one lacks, and can choose the wrong order."], "values": {"unscreened_plasma_energy_of_free_electrons_eV": 4.56, "lowest_plasmon_eV": 17.32, "interband_onset_eV": null, "reflectance_percent": {"450 nm": 49, "550 nm": 52, "633 nm": 55, "650 nm": 55}, "permittivity_at_633_nm": {"ε1": -2.1, "ε2": 19}, "dip_in_reflectance": {"wavelength_nm": 410, "reflectance_percent": 48}, "interband_ε2": {"0.5 eV": 103, "0.75 eV": 53, "1 eV": 34, "1.25 eV": 24, "1.5 eV": 20, "2 eV": 18, "3 eV": 15, "5 eV": 6.1}, "plasmonic_quality_−ε1/ε2_at_633_nm": 0.11, "colour_CIELAB": {"L*": 77, "a*": 1, "b*": 3, "C*": 3}, "sunlight_absorbed_by_an_opaque_piece_percent": 38, "daylight_through_a_10_nm_film_percent": 25, "absorption_of_a_small_sphere_in_water_um2_per_um3": {"400 to 700 nm": 15, "700 to 1350 nm": 5.6}, "mean_interband_ε2_from_800_to_2500_nm": 41}, "structure": {"cell": {"a": 5.711}, "sites": [["Fe", "1a", 0, 0, 0], ["Fe", "3c", 0, 0.5, 0.5], ["Fe", "3d", 0.5, 0, 0], ["Fe", "8g", 0.2501, 0.2501, 0.2501], ["Si", "1b", 0.5, 0.5, 0.5]], "relaxed_in": "r²SCAN", "starting_structure": "a guess, made by putting other elements into another crystal's structure, and relaxing or resizing it with learned potentials"}, "ground_state": {"method": "r²SCAN", "program": "dft", "energy_above_hull_meV_per_atom": 0, "magnetic_order": "ferromagnetic"}, "notes_on_the_results": {"notes": ["The mean ε₁ first rises through zero at 2.56 eV, but with an ε₂ of 16 that is too damped to count as a plasmon. The lowest zero that is sharp, or has little loss, is the plasmon at 17.32 eV.", "The mean ε₂ of the transitions between bands is already over 1 at 0.3 eV, the lowest energy that is looked at, so no onset is given. A clear window, in which it stays under 1 just above the plasmon, is looked for only where the plasmon lies under 5 eV.", "The absorption of a small sphere of it in water has no strong, clear peak between 0.5 and 5 eV, but rises to 87 μm² per μm³ by 5 eV. The sphere's plasmon needs ε₁ near −3.5 and a small ε₂."]}, "run_times": {"this_property": ["r²SCAN single point with independent-particle optics (16 atoms, 1,372 k-points, 136 empty bands, spin-polarised): 19 min on 16 vCPUs (AMD EPYC)."]}}